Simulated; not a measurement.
{"formula": "K6AgSn2", "space_group": "R-3m", "property": "relaxed structure and formation energy", "method": {"name": "r²SCAN", "program": "dft", "known_error": "On alloys and other crystals with few anions or none in our tests, it missed measured formation enthalpies by 0.05 eV per atom and volumes by 1.5% on average. Its competing phases and elements may have used any of our builds. Put on one zero, their energies agreed within 0.13 meV per atom in nine of ten, but about one magnetic run in fifty ended in another state."}, "notes": ["A learned potential took the relaxation's first steps, and DFT finished it. No distortion of lower symmetry was looked for, except any that an order of spins or orbitals brings, so the crystal may be unstable against one.", "The values with spin–orbit coupling rest on a further run, with no atom moved and the spins started along c. All the others leave it out.", "The hull is built from a list of measured and predicted phases of these elements, in the same method. Most of those were relaxed by a learned potential and then loosely by DFT, which in a few left the potential's cell as it was.", "In our tests the cohesive energies of 22 transition metals missed by 0.4 eV per atom on average, and a compound carries its elements' errors in proportion.", "The states at the Fermi level are averaged over about 0.1 eV.", "A label such as K1 counts that element's sites, in the structure's order.", "The formation energy is relative to bcc K, fcc Ag and grey Sn.", "Our list of phases has no other structure of this formula, so none was compared.", "r²SCAN puts grey tin, the reference for Sn, about 0.1 eV per atom too far below white tin, the metal (against the real difference in Mehl et al., arXiv:2010.07168). So a metal's formation energy can be about 0.1 eV too high for each Sn atom, as our fit to measured intermetallics also finds, with a wide scatter. That changes its energy above the hull only where elemental Sn is a competing phase."], "caution": "Some of these results are doubtful; see the notes after them.", "structure": {"cell": {"a": 6.178, "c": 33.215}, "sites": [["K", "6c", 0, 0, 0.192], ["K", "6c", 0, 0, 0.3047], ["K", "6c", 0, 0, 0.4221], ["Ag", "3a", 0, 0, 0], ["Sn", "6c", 0, 0, 0.0818]], "relaxed_in": "r²SCAN", "before_relaxation": {"source": "a calculated one from the Alexandria database", "space_group": "R-3m", "cell": {"a": 6.204, "c": 33.565}, "sites": [["K", "6c", 0, 0, 0.1912], ["K", "6c", 0, 0, 0.3043], ["K", "6c", 0, 0, 0.4232], ["Ag", "3a", 0, 0, 0], ["Sn", "6c", 0, 0, 0.0819]]}}, "values": {"formation_energy_eV_per_atom": -0.165, "energy_above_hull_meV_per_atom": 13, "cohesive_energy_eV_per_atom": 1.78, "band_gap_eV": 0.0, "states_at_fermi_level_per_eV_per_atom": 0.28, "unenhanced_sommerfeld_coefficient_mJ_per_K2_per_mol_of_atoms": 0.66, "density_g_per_cm3": 2.63, "volume_Å3_per_atom": 40.67, "magnetic_order": "ferromagnetic", "kind_of_order_is_decided_in_this_method": false, "net_moment_μB_per_formula_unit": 0.92, "formation_energy_with_spin_orbit_eV_per_atom": -0.167, "band_gap_with_spin_orbit_eV": 0.0, "dimensions_of_bonding": 3, "is_polar": false, "nearest_neighbours_Å": {"Ag–Sn": 2.72, "K–Sn": 3.57, "K–Ag": 3.69}, "neighbours": {"K1": "4 Sn (1 at 3.66 and 3 at 4.08 Å) and 7 K (1 at 3.74, 3 at 3.95 and 3 at 3.97 Å)", "K2": "3 Ag at 3.69 Å, 8 K at 3.74 to 4.09 Å and 3 Sn at 3.98 Å", "K3": "3 Sn at 3.57 Å and 7 K (1 at 3.90, 3 at 3.97 and 3 at 4.09 Å)", "Ag": "2 Sn at 2.72 Å (180° apart) and 6 K at 3.69 Å", "Sn": "1 Ag at 2.72 Å and 10 K at 3.57 to 4.08 Å"}, "lowest_mixture_of_other_formulas": [{"formula": "K23Ag12Sn9", "space_group": "I-42m", "share_of_atoms": 0.407, "formation_energy_eV_per_atom": -0.183, "structure_is_by_analogy": true}, {"formula": "K", "share_of_atoms": 0.315}, {"formula": "KSn", "space_group": "I4_1/acd", "share_of_atoms": 0.278, "formation_energy_eV_per_atom": -0.374, "structure_is_from": "the Materials Project"}], "energy_above_that_mixture_meV_per_atom": 13}, "notes_on_the_results": {"notes": ["The relaxed crystal is itself among the listed phases, one from Alexandria.", "The magnetic order is undecided, since a rougher run with opposed spins, which are slight within the atomic spheres, ended near or below parallel spins and wasn't followed up. DFT often gives a metal weak moments that the real one lacks, so this one's may not be real.", "It has no gap, as the valence and conduction bands overlap, by at least 0.56 eV.", "With spin–orbit coupling it has no gap, as the valence and conduction bands, of both spins together, overlap by at least 0.42 eV. Without it there is none, as they overlap by at least 0.56 eV. The two overlaps come from different k-points, so a change in them needn't all be the coupling's. Its states at the Fermi level have no value with spin–orbit coupling, since the ground state and the further runs with it and without it don't all have the same net moment, which may or may not be the coupling's doing."]}, "run_times": {"relaxation_and_ground_state": ["The learned potential PET-MAD, first guess at the structure, which DFT may not use (9 atoms): 12 s on 4 vCPUs (Intel Xeon).", "r²SCAN single point, 6 runs (9 atoms): from 9 s (108 k-points, light settings) to 34 s (108 k-points, spin-polarised, light settings) on 4 vCPUs (Intel Xeon), summing to 2.1 min.", "r²SCAN single point, 4 runs (18 atoms, spin-polarised, light settings): from 10 s (64 k-points) to 81 s (54 k-points) on 16 vCPUs, summing to 2.0 min.", "r²SCAN relaxation, 3 runs (9 atoms): from 6 s (256 k-points, 4 steps) to 23 s (256 k-points, spin-polarised, 2 steps) on 16 vCPUs, summing to 36 s.", "r²SCAN single point with band energies, 4 runs (9 atoms, 256 k-points, spin-polarised): from 6 s (bands at 28 k-points) to 16 s (bands at 27 k-points) on 16 vCPUs, summing to 39 s.", "r²SCAN single point with density of states (9 atoms, 50 k-points, 400-point k-mesh for the density of states, spin-polarised): 16 s on 16 vCPUs (Intel Xeon).", "r²SCAN+SOC single point with density of states (9 atoms, 50 k-points, 400-point k-mesh for the density of states): 52 s on 16 vCPUs (Intel Xeon).", "r²SCAN+SOC single point with band energies (9 atoms, 50 k-points, bands at 17 k-points): 35 s on 16 vCPUs (Intel Xeon).", "Together these used 89 vCPU-minutes."]}}